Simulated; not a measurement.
{"formula": "Na2Li2MoO4", "space_group": "P-1", "property": "band gap", "method": {"name": "HSE06, without phonons or spin–orbit coupling", "program": "dft", "known_error": "In our one test on a magnet of a 4d or 5d metal HSE06's gap was about 2 eV wider than the measured one, and in 44 magnetic insulators of 3d metals it missed by 0.7 eV on average."}, "notes": ["Whether the gap is direct is judged in the zone of the magnetic cell, which is twice as large as the crystal's primitive cell and folds its bands.", "An atomic sphere holds only a third to three quarters of a 4d or 5d ion's spin.", "The remaining notes are on the crystal's structure and ground state.", "The crystal's structure is within 0.1 Å of space group C2/m.", "The gap in r²SCAN+U may be too narrow, but a U on Mo or W can also open a gap in a crystal that is really a metal.", "r²SCAN+U can choose the wrong magnetic order, or give one to a crystal that really has none.", "With a U, an order of the d orbitals can distort a crystal far more than it really does."], "caution": "Some of these results are doubtful; see the notes after them.", "structure": {"cell": {"a": 3.155, "b": 5.622, "c": 6.254, "alpha": 92.16, "beta": 104.07, "gamma": 105.69}, "sites": [["Na", "2i", 0.3949, 0.5624, 0.2131], ["Li", "2i", 0.2747, 0.9283, 0.6194], ["Mo", "1a", 0, 0, 0], ["O", "2i", 0.0903, 0.8747, 0.3007], ["O", "2i", 0.3073, 0.76, 0.8852]], "relaxed_in": "r²SCAN+U (U = 2.7 eV on Mo)", "starting_structure": "a calculated one from the Alexandria database"}, "values": {"band_gap_eV": 1.95, "gap_type": "direct", "least_direct_gap_eV": 1.95, "sizes_of_the_largest_moments_within_atomic_spheres_μB": {"Mo": 1.07}}, "ground_state": {"method": "r²SCAN+U", "program": "dft", "energy_above_hull_meV_per_atom": 16, "band_gap_eV": 1.61, "magnetic_order": "antiferromagnetic"}, "notes_on_the_results": {"notes": ["HSE06 can hold up moments and open a false gap in a compound of a 4d or 5d metal that is really a metal, as many ruthenates and molybdates are.", "The remaining notes are on the crystal's structure and ground state.", "The crystal's relaxation began in space group C2/m with 9 atoms in the primitive cell, and didn't keep that symmetry.", "Against the structure on which the magnetic orders were first compared, the lowest one's relaxation strains the crystal by up to 1.2%.", "A U works against bonds between atoms of Mo or W, and favours moments in their place. In this crystal, atoms of Mo or W have moments, and their polyhedra share edges or faces. Not all such neighbours really bond. But if these do, their moments, their couplings and the gap may be false, and a form with shorter bonds may be more stable. An oxide may also seem much more stable than it is: of 36 with such moments, the U lowered the energy above the hull in 28, and by over 100 meV per atom in 11."]}, "run_times": {"this_property": ["HSE06 single point with band energies, 2 runs (18 atoms, 36 k-points, bands at 8 k-points, spin-polarised): 24 to 28 s each on 16 vCPUs (Intel Xeon).", "PBEsol+U single point, 2 runs (18 atoms, 12 k-points, spin-polarised): 8 s each on 4 vCPUs (Intel Xeon).", "PBEsol+U search for the lowest filling of the orbitals (18 atoms, 12 k-points, spin-polarised, light settings): 59 s on 4 vCPUs (Intel Xeon).", "Together these used 19 vCPU-minutes."]}}